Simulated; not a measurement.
{"formula": "SrCaMnS3", "space_group": "Pnma", "property": "refractive index and optical absorption", "method": {"name": "r²SCAN by independent particles, moved to HSE06's gap, without excitons, local fields, phonons or spin–orbit coupling", "program": "dft", "known_error": "We have no test on magnets, and in our tests on 54 other crystals with direct gaps over 1.2 eV, it missed the refractive index measured below the gap by 3% on average."}, "notes": ["In a magnet one shift for all transitions is crude, and those within an ion's own shell, which colour many such crystals, are missing. Its magnetic order, with its orbitals, has less symmetry than the given structure, and so adds to any difference between polarisations. Domains, or warmth, would average that part out.", "The onsets share the error of HSE06's gap. In our tests on eight chalcogenides of divalent manganese, HSE06 missed the measured gap by 0.3 eV on average, and was about 1 eV too narrow in the one oxide.", "The remaining notes are on the crystal's structure and ground state.", "r²SCAN can choose the wrong magnetic order, or give one to a crystal that really has none."], "caution": "Some of these results are doubtful; see the notes after them.", "values": {"refractive_index_at_long_wavelengths": 2.24, "electronic_permittivity": 5.02, "refractive_index_at_589_nm": 2.35, "refractive_index_at_589_nm_by_polarisation": {"along a": 2.35, "along b": 2.37, "along c": 2.33}, "birefringence_at_long_wavelengths": 0.027, "birefringence_at_589_nm": 0.04, "abbe_number": 15, "onset_of_direct_absorption_at_1_per_μm_eV": 3.32, "onset_above_band_gap_eV": 0.4, "onset_of_direct_absorption_at_10_per_μm_eV": 3.74, "direct_absorption_at_589_nm_per_μm": 0, "efficiency_of_an_ideal_solar_cell_0.5_μm_thick_by_direct_absorption_percent": 1.9}, "structure": {"cell": {"a": 8.343, "b": 3.991, "c": 16.493}, "sites": [["Sr", "4c", 0.2309, 0.25, 0.0409], ["Ca", "4c", 0.0807, 0.25, 0.7801], ["Mn", "4c", 0.1196, 0.25, 0.3663], ["S", "4c", 0.0205, 0.25, 0.6002], ["S", "4c", 0.1799, 0.25, 0.2264], ["S", "4c", 0.3796, 0.25, 0.4211]], "relaxed_in": "r²SCAN", "starting_structure": "a calculated one from the Open Quantum Materials Database"}, "ground_state": {"method": "r²SCAN", "program": "dft", "energy_above_hull_meV_per_atom": 63, "magnetic_order": "antiferromagnetic"}, "notes_on_the_results": {"notes": ["Every transition is moved up by 0.88 eV, which makes the least direct gap 2.92 eV, as in HSE06. That is also its band gap.", "The transition across r²SCAN's least direct gap is forbidden or nearly so: its Kane energy 2|p|²/m is under 0.01 eV. The first transition at that point whose mean Kane energy is 1 eV or more lies 1.44 eV higher.", "Direct absorption that is under 1 per μm, but can still matter in a thick piece, begins at the least direct gap of 2.92 eV.", "Some polarisation reaches 1 per μm at 3.31 eV, and at 3.41 eV all of them do, a spread of 0.10 eV. By axis, it is first reached at 3.39 eV along a, 3.33 eV along b and 3.31 eV along c.", "Up to 10 eV, the mean ε₂, smoothed by 0.1 eV, has a peak of 6.8 at 7.5 eV.", "Sunlight (AM1.5G) offers 2.3 mA/cm² above the band gap of 2.92 eV, of which a film 500 nm thick on a mirror, with no reflection at its front, absorbs 0.8. With only the radiative loss of a perfect absorber with that gap, a film's efficiency would be 1.9%.", "The order of its spins splits polarisations that the given structure makes alike, so the spread of the onsets is unsure, and the birefringence may owe something to that order.", "The remaining notes are on the crystal's structure and ground state.", "Without a U, the gap in r²SCAN of a compound with moments on an open d shell can be several times too narrow."]}, "run_times": {"this_property": ["HSE06 single point with band energies (48 atoms, 6 k-points, bands at 7 k-points, spin-polarised): 2.4 min on 32 vCPUs (Intel Xeon).", "r²SCAN single point with independent-particle optics (48 atoms, 48 k-points, 24-point k-mesh for the optics, 535 bands, k·p interpolation between the k-points, spin-polarised): 18 min on 16 vCPUs (Intel Xeon).", "r²SCAN single point with independent-particle optics (48 atoms, 48 k-points, 1 k-point for the optics, 200 empty bands, spin-polarised): 1.9 min on 16 vCPUs (AMD EPYC).", "Together these used 6.5 vCPU-hours."]}}